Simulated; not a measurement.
{"formula": "LiI", "space_group": "Fm-3m", "property": "phonon spectrum", "method": {"name": "harmonic phonons by finite displacements in r²SCAN+rVV10", "program": "The DFT code for the forces and phonopy 4.13 for the interpolation, with our own scripts for the force constants and sums", "known_error": "In our tests of r²SCAN on insulators without moments, the highest optical frequency at Γ, without any longitudinal shift, was typically 1.3% from the measured one (91 crystals) and the entropy at 298 K 1.2% (62), with nine in ten within about 6 and 4%, but one soft polar mode was 30% too low."}, "notes": ["The force constants are from frozen waves at 11 distinct wavevectors, on a superlattice that is at least 20 Å across.", "The LO–TO splitting is from Born charges and ε∞ found by perturbation theory with r²SCAN.", "The optical frequencies at Γ are without the shift of the longitudinal modes.", "The sums over the modes are given whether or not the crystal survives to each temperature, and leave out anharmonicity and thermal expansion.", "An instability between the calculated wavevectors could be missed, as could a weak one to a uniform strain.", "The Debye temperature is that of a Debye spectrum with the same mean frequency, and can lie far from the usual one, which rests on the sound waves.", "The dispersion's lines are in the reciprocal axes of the conventional cell, and run from Γ up to the wave that doubles the primitive cell. A point with * is interpolated, which is least sure for the lowest branches, and can make a real mode imaginary. At ζ = 0 the longitudinal modes have their shift for that direction.", "The values leave out spin–orbit coupling.", "The remaining notes are on the crystal's structure and ground state.", "The gap of a halide in r²SCAN+rVV10 is typically 25 to 35% too narrow, by our tests.", "With spin–orbit coupling a gap in r²SCAN+rVV10 is usually too narrow, so it needn't be nearer the real one than the gap without."], "structure": {"cell": {"a": 5.965}, "sites": [["Li", "4a", 0, 0, 0], ["I", "4b", 0.5, 0.5, 0.5]], "relaxed_in": "r²SCAN+rVV10", "starting_structure": "a measured one from the Crystallography Open Database"}, "values": {"has_imaginary_modes": false, "highest_frequency_cm-1": 313, "optical_frequencies_at_gamma_cm-1": [145, 145, 145], "highest_longitudinal_frequency_at_gamma_cm-1": 287, "frequencies_at_zone_boundary_cm-1": {"L": [51, 51, 94, 173, 173, 313], "X": [57, 57, 83, 151, 151, 163]}, "dispersion_cm-1": {"(ζ, 0, 0)": {"ζ = 0": [0, 0, 0, 145, 145, 287], "ζ = 1/4*": [26, 26, 41, 148, 148, 280], "ζ = 1/2": [45, 45, 73, 151, 151, 235], "ζ = 3/4*": [54, 54, 86, 151, 151, 182], "ζ = 1": [57, 57, 83, 151, 151, 163]}, "(ζ, ζ, 0)": {"ζ = 0": [0, 0, 0, 145, 145, 287], "ζ = 1/4": [32, 37, 57, 150, 156, 284], "ζ = 1/2": [52, 64, 84, 158, 169, 262], "ζ = 3/4": [59, 77, 79, 160, 162, 203], "ζ = 1": [57, 57, 83, 151, 151, 163]}, "(ζ, ζ, ζ)": {"ζ = 0": [0, 0, 0, 145, 145, 287], "ζ = 1/8*": [21, 21, 38, 149, 149, 286], "ζ = 1/4*": [38, 38, 69, 159, 159, 293], "ζ = 3/8*": [48, 48, 88, 169, 169, 306], "ζ = 1/2": [51, 51, 94, 173, 173, 313]}}, "density_of_states": {"bin_width_cm-1": 20, "percent_of_modes": [0, 3, 19, 16, 12, 0, 0, 13, 21, 2, 3, 3, 3, 3, 3, 0]}, "mean_frequency_cm-1": 127, "mean_frequency_by_element_cm-1": {"Li": 187, "I": 66}, "debye_temperature_of_the_mean_frequency_K": 243, "widest_gap_cm-1": 51, "branch_groups": [{"branches": 3, "range_cm-1": [0, 94], "kinetic_energy_percent": {"I": 98}}, {"branches": 3, "range_cm-1": [145, 313], "kinetic_energy_percent": {"Li": 98}}], "zero_point_energy_meV_per_atom": 23.5, "vibrational_free_energy_meV_per_atom": {"50 K": 22, "100 K": 16, "200 K": -11, "298 K": -49, "600 K": -210, "1000 K": -483}, "vibrational_entropy_J_per_K_mol_atoms": {"50 K": 7.5, "100 K": 18.0, "200 K": 32.6, "298 K": 41.9, "600 K": 59.0, "1000 K": 71.7}, "isochoric_heat_capacity_J_per_K_mol_atoms": {"50 K": 11.4, "100 K": 18.6, "200 K": 22.9, "298 K": 24.0, "600 K": 24.7, "1000 K": 24.9}, "isochoric_specific_heat_at_298_K_J_per_g_K": 0.358, "mean_on_site_force_constant_N_per_m": {"Li": 15, "I": 37}, "rms_displacement_along_one_axis_at_298_K_Å": {"Li": 0.204, "I": 0.135}, "rms_displacement_along_one_axis_at_0_K_Å": {"Li": 0.118, "I": 0.047}}, "measured": ["The measured heat capacity is 25.5 J/(K·mol of atoms), at 298 K (quoted by the CRC Handbook of Chemistry and Physics, 2000).", "The measured highest infrared-active phonon that isn't an LO mode is 144 cm⁻¹, by far-infrared transmission, on a film (Fuller, thesis, 1965).", "A measured heat capacity is at constant pressure, and so tends to lie above one at constant volume. It also includes any share of the spins and of the conduction electrons.", "A measured frequency includes anharmonicity, which a harmonic one leaves out, and a mode that the measurement doesn't see can lie higher.", "Measured: Debye temperature 176 K (from elastic constants).", "Measured: Debye temperature 179.8 K (rock salt, single crystal, 295 K, from elastic constants, from Hill average velocities, ultrasonic pulse).", "Measured: heat capacity 51.04 J/(mol K) (298 K).", "Measured: heat capacity 51 J/(mol K) (298 K).", "Measured: standard entropy 86.7 J/(mol K) (cubic, 298 K).", "Measured: standard entropy 86.78 J/(mol K), or 43.39 J/(K·mol of atoms) (298.15 K).", "Measured: standard entropy 86.78 J/(mol K) (298.15 K)."], "ground_state": {"method": "r²SCAN+rVV10", "program": "dft", "energy_above_hull_meV_per_atom": 0, "magnetic_order": "none"}, "notes_on_the_results": {"notes": ["The zone's boundary is listed only where a wave doubles the cell. The softest mode there has 100% of its kinetic energy on I, and moves the atoms mostly across the wavevector. I moves furthest."]}, "run_times": {"this_property": ["r²SCAN+rVV10 single point, 9 runs: from 4 s (2 atoms, 256 k-points) to 18 s (8 atoms, 64 k-points) on 4 vCPUs (Intel Xeon), summing to 95 s.", "r²SCAN+rVV10 single point, 8 runs (16 atoms, 32 k-points): 6 to 17 s each on 16 vCPUs (Intel Xeon), summing to 80 s.", "r²SCAN DFPT permittivity and Born charges with their ground state (2 atoms, 6×6×6 k-mesh, further k-points of its own for the field's response): 6 s on 4 vCPUs (Intel Xeon).", "phonopy, phonon spectrum and thermal properties from given force constants (2 atoms): 1 s on 4 vCPUs (AMD EPYC).", "phonopy, phonon density of states from given force constants (2 atoms): 2 s on 4 vCPUs (AMD EPYC).", "phonopy, phonon dispersion from given force constants (2 atoms): 1 s on 4 vCPUs (AMD EPYC).", "Together these used 28 vCPU-minutes."]}}